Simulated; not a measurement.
{"formula": "Y2MnIr3", "space_group": "P6_3/mmc", "property": "magnetic moments under pressure", "method": {"name": "r²SCAN, from cells of slightly less and more volume with the shape and atoms relaxed, at 0 K", "program": "dft", "known_error": "In our tests of r²SCAN on three strongly magnetic metals, the net moment's fall with pressure was within 12% of the measured one in two of them, but three times too small in YFe₂, and in 29 crystals whose d ln m/d ln V was 1 or more, another meta-GGA found no magnetic order in half, and typically differed by a factor of two in the rest."}, "notes": ["The values leave out spin–orbit coupling.", "The remaining notes are on the crystal's structure and ground state.", "A non-collinear magnetic order, of which none was calculated, may be lower.", "r²SCAN can give a metal moments that are too large, or that the real one lacks, and can choose the wrong order."], "caution": "The crystal's structure or ground state is in some doubt; see the notes after the results.", "structure": {"cell": {"a": 5.474, "c": 8.228}, "sites": [["Y", "4f", "1/3", "2/3", 0.0638], ["Mn", "2a", 0, 0, 0], ["Ir", "6h", 0.8312, 0.6624, 0.25]], "relaxed_in": "r²SCAN", "starting_structure": "a calculated one from the Alexandria database"}, "values": {"log_moment_slope_with_log_volume": 0.82, "hydrostatic_bulk_modulus_GPa": 167}, "ground_state": {"method": "r²SCAN", "program": "dft", "energy_above_hull_meV_per_atom": 18, "magnetic_order": "antiferromagnetic"}, "notes_on_the_results": {"notes": ["With 2% less and more volume (steps of 0.02 in ln V), and the shape and atoms relaxed, in the same magnetic order, the pressure changes by +3.50 and −3.19 GPa, which is a bulk modulus of 167 GPa. Each 1% of volume changes a by 0.33% and c by 0.34%.", "The integral of the spin density's size, which is 0.74 μB per atom, changes by −1.68% when squeezed and by +1.61% when stretched, so d ln m/d ln V is 0.82.", "The remaining notes are on the crystal's structure and ground state.", "The crystal lies 18 meV per atom above another structure of this formula, one built by analogy with a form of Y₂NiIr₃, in space group R-3m.", "In its magnetic order, a distortion shifts atoms by up to 0.03 Å, which is averaged out in the structure that is given."]}, "run_times": {"this_property": ["r²SCAN relaxation in a fixed cell, 6 runs (24 atoms, 243 k-points, spin-polarised): from 2.6 min (3 steps) to 4.4 min (4 steps) on 16 vCPUs (Intel Xeon), summing to 21 min."]}}